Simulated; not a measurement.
{"formula": "FrRbTe5", "space_group": "Cm", "property": "refractive index and optical absorption", "method": {"name": "r²SCAN+rVV10 by independent particles, moved to HSE06's gap, without excitons, local fields, phonons or spin–orbit coupling", "program": "dft", "known_error": "In our tests on 54 crystals with direct gaps over 1.2 eV, it missed the refractive index measured below the gap by 3% on average, while Abbe numbers were about a quarter too high, and absorption near the edge was often only half the measured."}, "notes": ["If p, d or f levels of Te form a band edge, spin–orbit coupling mixes them, which can brighten a weak or forbidden transition, though not one that parity forbids, and can shrink the spread between polarisations.", "The remaining notes are on the crystal's structure and ground state.", "Nearly all the compounds of Fr from which the hull is built are copies of like elements' compounds, so a missing competing phase is likelier than usual.", "Without spin–orbit coupling, a narrow gap in r²SCAN+rVV10 of a compound of Sb, Te, Hg or Tl can be too wide as well as too narrow."], "caution": "Some of these results are doubtful; see the notes after them.", "structure": {"cell": {"a": 12.064, "b": 9.336, "c": 5.774, "beta": 117.94}, "sites": [["Fr", "2a", 0, 0, 0], ["Rb", "2a", 0.36, 0, 0.718], ["Te", "2a", 0.6794, 0, 0.3612], ["Te", "4b", 0.0899, 0.2693, 0.6036], ["Te", "4b", 0.2745, 0.2637, 0.1271]], "relaxed_in": "r²SCAN+rVV10", "starting_structure": "a guess, made by putting other elements into another crystal's structure, with its cell estimated from like compounds, by learned potentials and a fit to DFT's volumes"}, "values": {"refractive_index_at_long_wavelengths": 3.3, "electronic_permittivity": 11.0, "refractive_index_at_589_nm": 3.84, "refractive_index_at_589_nm_by_polarisation": {"nearly perpendicular to the bc plane": 2.01, "along b": 4.56, "at 7° from c": 4.94}, "birefringence_at_long_wavelengths": 0.61, "birefringence_at_589_nm": 2.926, "abbe_number": null, "onset_of_direct_absorption_at_1_per_μm_eV": 1.25, "onset_above_band_gap_eV": 0.26, "onset_of_direct_absorption_at_10_per_μm_eV": 1.37, "direct_absorption_at_589_nm_per_μm": 26, "efficiency_of_an_ideal_solar_cell_0.5_μm_thick_by_direct_absorption_percent": 24.1}, "ground_state": {"method": "r²SCAN+rVV10", "program": "dft", "energy_above_hull_meV_per_atom": 8, "magnetic_order": "none"}, "notes_on_the_results": {"notes": ["Every transition is moved up by 0.37 eV, which makes the least direct gap 1.24 eV, as in HSE06. The band gap in HSE06 is 0.99 eV, and without phonons nothing is absorbed between the two.", "The transition across r²SCAN+rVV10's least direct gap, at Γ, is forbidden or nearly so: its Kane energy 2|p|²/m is under 0.01 eV. The first transition at that point whose mean Kane energy is 1 eV or more lies 0.46 eV higher.", "Some polarisation reaches 1 per μm at 1.24 eV, and at 1.42 eV all of them do, a spread of 0.18 eV. The first polarisation lies nearly perpendicular to the bc plane and the last at 19° from c, 79° apart.", "Up to 8 eV, the mean ε₂, smoothed by 0.1 eV, has peaks of 9.0 at 1.5 eV, 17 at 2.5 eV and 5.0 at 5.9 eV.", "Light of 589 nm lies above the direct gap, so the index there is the real part of a complex one, which we haven't tested and which can change fast with the wavelength. The mean index doesn't rise from 656 nm to 486, where it is 3.66 and 3.39, so it has no Abbe number.", "The mean indices, the absorption, its onsets and the efficiency are from n and k averaged over the three principal polarisations, whose permittivities are the eigenvalues of the complex tensor. The electronic permittivity is the mean of those eigenvalues in the static limit, and so needn't be the mean index squared. At 589 nm the three polarisations have indices of 2.03, 4.56 and 4.93, and coefficients 4πk/λ of 37, 26 and 16 per μm. The onsets that are given for single polarisations are for linear ones, which needn't be these. Where the polarisations differ much, a real film or powder can be far from their mean, depending on its grains' size and orientation.", "Sunlight (AM1.5G) offers 48.6 mA/cm² above the band gap of 0.99 eV, of which a film 500 nm thick on a mirror, with no reflection at its front, absorbs 37.5 by direct transitions. With only the radiative loss of a perfect absorber with that gap, a film's efficiency would be 24.1%.", "Spin–orbit coupling, which is left out, narrows the least direct gap by 0.11 eV, and may move the onsets by as much.", "The onsets share the error of HSE06's gap. In our tests on 27 semiconductors to which it gave under 1 eV, HSE06 missed the measured gap by 0.2 eV on average."]}, "run_times": {"this_property": ["HSE06 single point with band energies (7 atoms, 75 k-points, bands at 9 k-points): 31 s on 32 vCPUs (Intel Xeon).", "r²SCAN+rVV10 single point with independent-particle optics, 2 runs (7 atoms, 120 k-points): 86 s (1 k-point for the optics, 14 empty bands) and 17 min (49 empty bands, k·p interpolation between the k-points) on 4 vCPUs (Intel Xeon).", "Together these used 90 vCPU-minutes."]}}